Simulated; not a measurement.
{"formula": "K2PO3F", "space_group": "Pnma", "property": "effective masses", "method": {"name": "r²SCAN without spin–orbit coupling or phonons, as the bare bands' conductivity masses, averaged over each edge's carriers at 300 K", "program": "The DFT code and BoltzTraP2 26.3.1", "known_error": "We have no test on bands as narrow as its holes', whose masses depend strongly on the functional, and whose real carriers often hop as small polarons, while in our tests the electrons' masses of 12 semiconductors were 8% off HSE06's."}, "notes": ["A carrier's mass is the harmonic mean over directions.", "The distance to the next band is the least at one k-point, among the states within 0.1 eV of the edge.", "The remaining notes are on the crystal's structure and ground state.", "The gap in r²SCAN is typically 20 to 30% too narrow, by our tests."], "structure": {"cell": {"a": 7.554, "b": 5.935, "c": 10.075}, "sites": [["K", "4c", 0.0121, 0.25, 0.2196], ["K", "4c", 0.1724, 0.25, 0.5734], ["P", "4c", 0.2366, 0.25, 0.9118], ["O", "4c", 0.3205, 0.25, 0.048], ["O", "8d", 0.2381, 0.5356, 0.334], ["F", "4c", 0.0232, 0.25, 0.9443]], "relaxed_in": "r²SCAN", "starting_structure": "a calculated one from the Materials Project"}, "values": {"electron_mass_mₑ": 0.54, "electron_masses_by_direction_mₑ": {"along a": 0.48, "along c": 0.57, "along b": 0.57}, "electron_density_of_states_mass_mₑ": 0.53, "effective_density_of_conduction_states_at_300_K_per_cm3": 9.8e+18, "conduction_bottom_at": "Γ", "distance_to_the_next_conduction_band_eV": 1.28, "hole_mass_mₑ": 4.1, "hole_masses_by_direction_mₑ": {"along b": 2.6, "along c": 3.0, "along a": 44}, "hole_density_of_states_mass_mₑ": 5.8, "effective_density_of_valence_states_at_300_K_per_cm3": 3.5e+20, "valence_top_at": "Γ", "distance_to_the_next_valence_band_eV": 0.0}, "ground_state": {"method": "r²SCAN", "program": "dft", "energy_above_hull_meV_per_atom": 0, "magnetic_order": "none"}, "run_times": {"this_property": ["r²SCAN single point with band energies, 5 runs (28 atoms, 24 k-points): from 12 s (bands at 30 k-points) to 48 s (bands at 320 k-points) on 16 vCPUs (AMD EPYC), summing to 2.4 min.", "BoltzTraP2, band interpolation and Boltzmann transport (28 atoms, 5 bands, 288 irreducible k-points): 3 s on 4 vCPUs (Intel Xeon).", "Together these used 39 vCPU-minutes."]}}